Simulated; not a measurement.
{"formula": "C12H8CuI2N2O4", "space_group": "P2_1/c", "property": "relaxed structure and formation energy", "method": {"name": "r²SCAN+rVV10", "program": "dft", "known_error": "On molecular and organic crystals with hydrogen in our tests, none with a Hubbard U, it put 14 formation energies 0.1 eV per atom below their measured enthalpies, and made volumes 5% too small, on average. Its competing phases and elements may have used any of our builds. Put on one zero, their energies agreed within 0.13 meV per atom in nine of ten, but about one magnetic run in fifty ended in another state."}, "notes": ["The values with spin–orbit coupling rest on a further run, with no atom moved and the spins started along c. All the others leave it out.", "The hull is built from a list of measured and predicted phases of these elements, in the same method. Most of those were relaxed by a learned potential and then loosely by DFT, which in a few left the potential's cell as it was.", "In our tests the cohesive energies of 22 transition metals missed by 0.4 eV per atom on average, and a compound carries its elements' errors in proportion.", "The formation energy leaves out zero-point energy, which matters with so much hydrogen.", "An organic compound can lie far above the hull and still keep, since its bonds change only over high barriers.", "The groups are judged by their atoms' distances, and leave out bonds to metals.", "A label such as H1 counts that element's sites, in the structure's order.", "The formation energy is relative to N₂ molecules, H₂ molecules, fcc Cu, graphite, O₂ molecules and solid I₂.", "Our list of phases has no other structure of this formula, so none was compared.", "r²SCAN binds monovalent Cu in oxides too weakly against divalent Cu and the metal, by about 0.1 eV for each Cu atom in our test against measurement. So it makes Cu₂O unstable against CuO and Cu, though the real one is stable. r²SCAN binds monovalent Cu in halides too weakly against divalent Cu and the metal, by 0.3 to 0.5 eV for each Cu atom in our tests against measurement. So it makes the real CuCl, CuBr and CuI unstable, and halides with less Cu too stable.", "Without a U, the gap in r²SCAN+rVV10 of a compound with moments on an open d shell can be several times too narrow.", "r²SCAN+rVV10 can choose the wrong magnetic order, or give one to a crystal that really has none."], "caution": "Some of these results are doubtful; see the notes after them.", "structure": {"cell": {"a": 5.562, "b": 12.616, "c": 11.995, "beta": 115.76}, "sites": [["N", "4e", 0.0526, 0.0949, 0.8828], ["H", "4e", 0.3171, 0.7309, 0.8753], ["H", "4e", 0.3458, 0.5863, 0.7399], ["H", "4e", 0.4567, 0.1111, 0.9956], ["H", "4e", 0.5202, 0.2533, 0.8674], ["Cu", "2a", 0, 0, 0], ["C", "4e", 0.1046, 0.246, 0.2364], ["C", "4e", 0.1281, 0.1552, 0.1612], ["C", "4e", 0.1412, 0.7056, 0.7949], ["C", "4e", 0.1589, 0.6261, 0.7196], ["C", "4e", 0.2916, 0.1389, 0.9119], ["C", "4e", 0.3252, 0.2184, 0.8405], ["O", "4e", 0.0901, 0.6249, 0.4276], ["O", "4e", 0.3484, 0.113, 0.186], ["I", "4e", 0.2013, 0.5439, 0.1007]], "relaxed_in": "r²SCAN+rVV10", "before_relaxation": {"source": "a measured one from the Crystallography Open Database", "space_group": "P2_1/c", "cell": {"a": 5.838, "b": 12.598, "c": 12.187, "beta": 117.5}, "sites": [["N", "4e", 0.0404, 0.1012, 0.8849], ["H", "4e", 0.3012, 0.7355, 0.8615], ["H", "4e", 0.325, 0.604, 0.7361], ["H", "4e", 0.416, 0.1188, 0.9802], ["H", "4e", 0.4608, 0.2497, 0.8614], ["Cu", "2a", 0, 0, 0], ["C", "4e", 0.0845, 0.2415, 0.237], ["C", "4e", 0.1043, 0.1519, 0.16], ["C", "4e", 0.1532, 0.7133, 0.7922], ["C", "4e", 0.1657, 0.6347, 0.716], ["C", "4e", 0.2702, 0.1433, 0.9113], ["C", "4e", 0.2984, 0.2216, 0.8402], ["O", "4e", 0.1048, 0.6195, 0.4288], ["O", "4e", 0.3195, 0.1129, 0.1851], ["I", "4e", 0.2035, 0.541, 0.0989]]}}, "values": {"formation_energy_eV_per_atom": -0.245, "energy_above_hull_meV_per_atom": 254, "cohesive_energy_eV_per_atom": 5.05, "band_gap_eV": 1.77, "gap_is_direct": false, "least_direct_gap_eV": 1.83, "density_g_per_cm3": 2.46, "volume_Å3_per_atom": 13.07, "magnetic_order": "antiferromagnetic", "kind_of_order_is_decided_in_this_method": false, "net_moment_μB_per_formula_unit": 0.0, "formation_energy_with_spin_orbit_eV_per_atom": -0.244, "band_gap_with_spin_orbit_eV": 1.76, "covalent_groups_of_non_metals_per_formula_unit": {"C6H4NO2": 2, "I2": 1}, "dimensions_of_bonding": 2, "is_polar": false, "nearest_neighbours_Å": {"H–C": 1.08, "C–O": 1.25, "N–C": 1.34, "C–C": 1.38, "N–Cu": 1.96, "I–I": 2.72}, "neighbours": {"N": "2 C at 1.34 Å (120° apart) and 1 Cu at 1.96 Å", "H1, H2, H3 and H4": "1 C at 1.08 Å", "Cu": "2 N at 1.96 Å and 4 O (2 at 1.97 and 2 at 2.65 Å) [CuN₂O₂ square]", "C1": "3 C (2 at 1.39 and 1 at 1.50 Å)", "C2": "2 O at 1.25 and 1.28 Å (123° apart) and 1 C at 1.50 Å", "C3 and C6": "1 H at 1.08 Å and 2 C at 1.38 to 1.39 Å (C–C–C 119°)", "C4 and C5": "1 H at 1.08 Å, 1 N at 1.34 Å and 1 C at 1.38 Å (N–C–C 122°)", "O1": "1 C at 1.28 Å and 1 Cu at 1.97 Å (C–O–Cu 106°)", "O2": "1 C at 1.25 Å and 1 Cu at 2.65 Å (C–O–Cu 75°)", "I": "1 I at 2.72 Å"}, "shortest_distances_of_other_pairs_Å": {"Cu–C": 2.62}, "lowest_mixture_of_other_formulas": [{"formula": "C", "share_of_atoms": 0.356}, {"formula": "NH4HCO3", "space_group": "Pccn", "share_of_atoms": 0.345, "formation_energy_eV_per_atom": -0.965, "structure_is_from": "the Materials Project"}, {"formula": "NH4I", "space_group": "P4/nmm", "share_of_atoms": 0.138, "formation_energy_eV_per_atom": -0.499, "structure_is_from": "the Materials Project"}, {"formula": "Cu3I4", "space_group": "P-43m", "share_of_atoms": 0.081, "formation_energy_eV_per_atom": -0.217, "structure_is_from": "OQMD"}, {"formula": "C3H3O3N3", "space_group": "C2/c", "share_of_atoms": 0.046, "formation_energy_eV_per_atom": -0.711, "structure_is_from": "the Materials Project"}, {"formula": "CO2", "space_group": "Pa-3", "share_of_atoms": 0.035, "formation_energy_eV_per_atom": -1.384, "structure_is_from": "the Materials Project"}], "energy_above_that_mixture_meV_per_atom": 254}, "measured": ["Measured at an unlisted temperature: a = 5.838 Å, b = 12.598 Å, c = 12.187 Å and β = 117.50° (He et al., Chemical Communications, 2012; COD 7108100). The relaxed volume is 4.7% smaller. In the measured cell, the relaxed fractional coordinates put every atom but H within 0.17 Å of its measured place, and every H within 0.33 Å. A measured place of H is often rough, above all where it was found with X-rays, which hardly see H and put it too near the atom that it is bonded to.", "Measured: volume 13.71 Å³/atom (293 K, diffraction)."], "notes_on_the_results": {"notes": ["DFT reaches this structure both by itself and after a learned potential has taken the relaxation's first steps. No distortion of lower symmetry was looked for, except any that an order of spins or orbitals brings, so the crystal may be unstable against one.", "The lowest orders that were compared lie within 1 meV per magnetic atom of each other, so in this method the crystal would order only below about 10 K, if at all, unless other pairs of spins couple more strongly.", "The strongest bonds, judged by their lengths, form layers and separate I₂ groups, and the shortest contact between those is H–O at 2.28 Å. That joins two of one kind of part, and not parts of different kinds. Between atoms other than H it is O–I at 2.83 Å.", "The relaxed crystal is itself among the listed phases, and the Materials Project or the COD lists a sample in its space group.", "The magnetic order is undecided, since the lowest states are too close to rank with confidence.", "The band gap is indirect, from Γ to the zone-boundary point k = (0.5, 0.5, −0.5). The least direct gap lies at the zone-boundary point k = (0, 0, 0.5). Here k is in the reciprocal axes of the conventional cell."]}, "run_times": {"relaxation_and_ground_state": ["The learned potential PET-MAD, first guess at the structure, which DFT may not use (58 atoms): 27 s on 4 vCPUs (AMD EPYC).", "r²SCAN+rVV10 single point, 10 runs: from 8 s (58 atoms, 8 k-points, light settings) to 27 s (58 atoms, 16 k-points, spin-polarised) on 16 vCPUs, summing to 3.2 min.", "r²SCAN+rVV10 relaxation, 4 runs (58 atoms, spin-polarised): from 30 s to 79 s (both of those: 63 k-points, 2 steps) on 16 vCPUs (AMD EPYC), summing to 3.6 min.", "r²SCAN+rVV10 single point with band energies, 3 runs (58 atoms, spin-polarised): from 29 s (8 k-points, bands at 14 k-points) to 1.8 min (63 k-points, bands at 60 k-points) on 16 vCPUs (AMD EPYC), summing to 3.8 min.", "r²SCAN+rVV10+SOC single point with band energies (58 atoms, 8 k-points, bands at 14 k-points): 79 s on 16 vCPUs (AMD EPYC).", "Together these used 3.2 vCPU-hours."]}}